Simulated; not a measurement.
{"formula": "C5H10CuO6", "space_group": "P2_1", "property": "surface energy and band edges", "of": {"face": "(1 0 0)", "termination": "H (out of CuH2), with O (out of CO) at 0.88 Å, H (out of HO) at 1.43 Å, O (out of HO) at 1.70 Å, HO at 2.00 Å, C (out of CO) at 2.41 Å, O at 2.74 Å, H at 2.94 Å, CuH (out of CuH2) at 3.12 Å and H at 3.42 Å beneath it as cut"}, "method": {"name": "r²SCAN+rVV10 on a slab, with HSE06 for the band edges that are marked so", "program": "dft", "known_error": "Magnets with a gap are untested, and on ten faces of other crystals ionisation energies were on average 0.8 eV too low in r²SCAN and 0.4 eV off in HSE06, and up to 1.7 and 1.1 too low."}, "notes": ["The slab was started in the crystal's magnetic order, and no other was tried at the face.", "Layers, chains or molecules can stay where the learned potential left them, with forces under the limit, so the outer atoms' moves are unsure.", "The moments are sizes, for each element's outermost atoms, however deep those lie. Each is within a sphere whose radius is about 0.4 of its atom's shortest bond, so a change in that bond at the face changes the value by that alone.", "The cut isn't flat, but goes round some atoms.", "The slab's atoms weren't shaken in DFT, so any distortion that orders the orbitals at the face may have been missed. In our tests with a U on six faces whose ions have a choice of orbitals, shaking lowered two surface energies, by 12 and 23%.", "The slab is bare and stoichiometric. A learned potential (PET-OMat) chose its cut and starting positions, from which r²SCAN+rVV10 relaxed it, with its middle held. A reconstruction may have been missed.", "The remaining notes are on the crystal's structure and ground state.", "r²SCAN binds monovalent Cu in oxides too weakly against divalent Cu and the metal, by about 0.1 eV for each Cu atom in our test against measurement. So it makes Cu₂O unstable against CuO and Cu, though the real one is stable.", "Without a U, the gap in r²SCAN+rVV10 of a compound with moments on an open d shell can be several times too narrow.", "r²SCAN+rVV10 can choose the wrong magnetic order, or give one to a crystal that really has none."], "caution": "Some of these results are doubtful; see the notes after them.", "structure": {"cell": {"a": 7.053, "b": 5.501, "c": 9.532, "beta": 102.99}, "sites": [["Cu", "2a", 0.2146, -0.0165, 0.3969], ["H", "2a", -0.0247, 0.6783, 0.9037], ["H", "2a", 0.0605, 0.6845, 0.1395], ["H", "2a", 0.2333, 0.162, 0.0828], ["H", "2a", 0.1947, 0.5189, 0.2498], ["H", "2a", 0.2255, 0.2055, 0.793], ["H", "2a", 0.2877, 0.22, 0.6239], ["H", "2a", 0.2642, 0.8301, 0.9391], ["H", "2a", 0.3661, 0.5638, 0.8824], ["H", "2a", 0.4745, 0.1983, 0.7818], ["H", "2a", 0.488, 0.3251, 0.0648], ["C", "2a", 0.1172, 0.7786, 0.6445], ["C", "2a", 0.3201, 0.8591, 0.7268], ["C", "2a", 0.3272, 0.1396, 0.7309], ["C", "2a", 0.3684, 0.7613, 0.8799], ["C", "2a", 0.4667, 0.7715, 0.6403], ["O", "2a", 0.0147, 0.6564, 0.7129], ["O", "2a", 0.0557, 0.8337, 0.5146], ["O", "2a", 0.1057, 0.2082, 0.028], ["O", "2a", 0.1657, 0.6875, 0.2263], ["O", "2a", 0.3825, 0.1619, 0.2916], ["O", "2a", 0.4387, 0.8138, 0.5077]], "relaxed_in": "r²SCAN+rVV10", "starting_structure": "a measured one from the Crystallography Open Database", "slab": {"atoms": 132, "thickness_A": 20.6, "surface_cell": {"a": 5.5, "b": 9.53, "gamma": 90.0}}}, "values": {"surface_energy_J_per_m2": 0.36, "ionisation_energy_eV": 5.91, "electron_affinity_eV": 4.13, "ionisation_energy_hse06_eV": 7.11, "electron_affinity_hse06_eV": 3.02, "gap_at_face_eV": 1.77, "tensile_surface_stress_averaged_over_directions_N_per_m": 0.1, "outer_atoms_move_out_from_slab_middle_A": {"H": -0.79}, "moment_within_spheres_of_topmost_atoms_μB": {"Cu": 0.67}, "their_moment_within_spheres_in_the_crystal_μB": {"Cu": 0.69}}, "ground_state": {"method": "r²SCAN+rVV10", "program": "dft", "energy_above_hull_meV_per_atom": 119, "magnetic_order": "ferromagnetic", "kind_of_order_is_decided_in_this_method": false}, "notes_on_the_results": {"notes": ["Relaxing moves H atoms by up to 3.1 Å, so the values are of a face that has rearranged, and may no longer end as it was cut.", "The cut breaks 3.8 Cu–O (1.96 Å) bonds per nm², besides 3.8 H···O (2.03 Å) hydrogen bonds, for the two new faces together.", "Another cut of this face, which the learned potential puts about as low or lower, wasn't calculated to the end or failed a check.", "The remaining notes are on the crystal's structure and ground state.", "Its volume ends 5% smaller than in the measured structure from which it began. The calculation leaves out thermal and zero-point expansion.", "The magnetic order is undecided, since the lowest states are too close to rank with confidence."]}, "run_times": {"this_property": ["The learned potential PET-OMat, first guess at the structure, which DFT may not use (44 atoms): 39 s on 4 vCPUs (AMD EPYC).", "The learned potential PET-OMat, screening and relaxations of candidate slabs, 4 runs: from 6.2 min (at most 96 atoms, 1 face) to 21 min (at most 200 atoms, 8 faces) on 16 vCPUs (AMD EPYC), summing to 61 min.", "r²SCAN+rVV10 relaxation in a fixed cell, 9 runs (spin-polarised, cell with vacuum): from 75 s (88 atoms, 6 k-points, 9 steps) to 3.2 min (132 atoms, 6 k-points, 13 steps) on 16 vCPUs (Intel Xeon), summing to 19 min.", "r²SCAN+rVV10 single point, 15 runs (spin-polarised): from 18 s (44 atoms, 32 k-points) to 2.1 min (88 atoms, 12 k-points, cell with vacuum) on 16 vCPUs (Intel Xeon), summing to 16 min.", "r²SCAN+rVV10 single point with band energies, 5 runs (spin-polarised): from 17 s (44 atoms, 24 k-points, bands at 1 k-point) to 6.7 min (132 atoms, 12 k-points, bands at 18 k-points, cell with vacuum) on 16 vCPUs (Intel Xeon), summing to 17 min.", "HSE06 single point with band energies (44 atoms, 24 k-points, bands at 3 k-points, spin-polarised): 2.2 min on 16 vCPUs (Intel Xeon).", "HSE06 single point, 3 runs (88 atoms, 6 k-points, spin-polarised, cell with vacuum): 3.0 to 6.5 min each on 16 vCPUs (Intel Xeon), summing to 13 min.", "Together these used 34 vCPU-hours.", "These runs were for 5 cuts of its faces together."]}}